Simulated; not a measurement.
{"formula": "LiAlTeSe", "space_group": "Cc", "property": "band gap", "method": {"name": "HSE06, without phonons or spin–orbit coupling, but for the values that name the coupling", "program": "dft", "known_error": "In our tests on 150 semiconductors to which it gave 1 to 4 eV, HSE06 missed the measured gap by 0.3 eV on average, and was up to about 1 eV too narrow in ionic ones."}, "notes": ["The change that spin–orbit coupling makes to the gap is from HSE06 made self-consistent with it.", "In our tests on 16 gaps under 4 eV, HSE06 with the coupling was 0.2 eV narrower than measured on average, and it can be 1 eV narrower in an ionic crystal."], "values": {"band_gap_eV": 3.3, "gap_type": "direct", "valence_top_at": "Γ", "conduction_bottom_at": "Γ", "least_direct_gap_eV": 3.3, "band_gap_with_spin_orbit_eV": 3.15, "least_direct_gap_with_spin_orbit_eV": 3.15}, "structure": {"cell": {"a": 8.622, "b": 8.643, "c": 6.965, "beta": 126.36}, "sites": [["Li", "4a", 0, 0.142, 0], ["Al", "4a", 0.0285, 0.3851, 0.4988], ["Te", "4a", 0.1539, 0.1313, 0.7495], ["Se", "4a", 0.1347, 0.3887, 0.2482]], "relaxed_in": "r²SCAN+rVV10", "starting_structure": "a calculated one, made by putting other elements into a structure from the Materials Project or the Crystallography Open Database and relaxing it with the learned potential PET-OMat"}, "ground_state": {"method": "r²SCAN+rVV10", "program": "dft", "energy_above_hull_meV_per_atom": 11, "band_gap_eV": 2.85, "band_gap_with_spin_orbit_eV": 2.74, "magnetic_order": "none"}, "run_times": {"this_property": ["HSE06 single point with band energies, 2 runs (8 atoms): 7 s (16 k-points, bands at 1 k-point) and 11 s (48 k-points, bands at 6 k-points) on 16 vCPUs.", "HSE06+SOC single point with band energies (8 atoms, 16 k-points, bands at 1 k-point): 34 s on 16 vCPUs (AMD EPYC).", "Together these used 14 vCPU-minutes."]}}